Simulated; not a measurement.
{"formula": "Sc5Au", "space_group": "C2/m", "property": "magnetic ground state among collinear orders", "method": {"name": "r²SCAN", "program": "dft", "known_error": "On metals with no moment on V to Ni or in an f shell in our tests, it told rightly whether a magnet has a net moment or is an antiferromagnet in 4 of 7, gave moments to 7 of 18 that have no magnetic order, and made weak magnets' moments several times too large. Its competing phases and elements may have used any of our builds. Put on one zero, their energies agreed within 0.13 meV per atom in nine of ten, but about one magnetic run in fifty ended in another state."}, "notes": ["The moments are spins alone, and a site's is that within a sphere whose radius is about 0.4 of its atom's shortest bond.", "A label such as Sc1 counts that element's sites, in the structure's order.", "The values with spin–orbit coupling rest on a further run, with no atom moved and the spins started along c. All the others leave it out.", "The polarisation is averaged over about 0.1 eV.", "r²SCAN can give a metal moments that are too large, or that the real one lacks, and can choose the wrong order."], "caution": "Some of these results are doubtful; see the notes after them.", "structure": {"cell": {"a": 11.217, "b": 3.428, "c": 7.831, "beta": 112.68}, "sites": [["Sc", "2a", 0, 0, 0], ["Sc", "4i", 0.3268, 0, 0.1958], ["Sc", "4i", 0.357, 0, 0.6371], ["Au", "2c", 0, 0, 0.5]], "relaxed_in": "r²SCAN", "starting_structure": "a calculated one from the Alexandria database"}, "values": {"magnetic_order": "ferromagnetic", "kind_of_order_is_decided_in_this_method": true, "net_moment_μB_per_formula_unit": 1.83, "magnetisation_T": 0.15, "site_moments_μB": {"Sc1": 0.57, "Sc2": 0.32, "Sc3": -0.06}, "spin_polarisation_at_fermi_level_percent": 33, "with_spin_orbit": {"sizes_of_spin_moments_μB": {"Sc": {"from": 0.06, "to": 0.57}}, "net_spin_moment_μB_per_formula_unit": 1.82}, "without_it_on_the_same_k_points": {"sizes_of_spin_moments_μB": {"Sc": {"from": 0.06, "to": 0.57}}, "net_spin_moment_μB_per_formula_unit": 1.81}, "list_of_orders": [{"order": "parallel spins", "energy_meV_per_magnetic_atom": 0}, {"order": "spins opposed in all of the Sc2–Sc2 pairs at 3.35 Å, all at 4.85 Å and all of the Sc1–Sc1 pairs at 5.86 Å", "energy_meV_per_magnetic_atom": 13.9}, {"order": "spins opposed in none of the Sc2–Sc2 pairs at 3.35 Å, all at 4.85 Å and none of the Sc1–Sc1 pairs at 5.86 Å", "energy_meV_per_magnetic_atom": 16.3}]}, "ground_state": {"method": "r²SCAN", "program": "dft", "energy_above_hull_meV_per_atom": 105}, "notes_on_the_results": {"notes": ["By their coarse meshes of k-points, the list's energies can be several meV off.", "This is the lowest state found from 14 collinear starts. The list's distances and energies, per magnetic atom, are from rougher runs with fewer k-points, on the structure relaxed from parallel spins. With the two compared states relaxed and with the full k-points, the best other state lies 11.3 meV per magnetic atom higher. The list leaves out further states, from +19.2 up. The atoms that count as magnetic here are 3/5 of the Sc."]}}